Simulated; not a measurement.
{"formula": "K3Np2PuSe6", "space_group": "C2/m", "property": "electric field gradients and quadrupole couplings", "method": {"name": "r²SCAN+rVV10", "program": "dft", "known_error": "In our tests on 74 crystals, none a known magnet or with a U, 83 quadrupole couplings lay typically 10% from the measured ones, but small ones can be far off, and in four salts with nearly degenerate d orbitals Fe's Mössbauer splittings were mostly 1.6 to 3 times too large."}, "notes": ["The gradients are for atoms at rest. Vzz is the tensor's principal value of largest size. A coupling is the size of eQVzz/h, for the isotope's tabulated quadrupole moment Q (Stone, IAEA, INDC(NDS)-0833, 2021). A site's number counts its element's sites in the structure's order.", "Spin–orbit coupling is left out, which can move the gradients at and beside Np and Pu. In our tests it moved some heavy elements' by next to nothing, and Bi's in Bi₂Se₃ by over half.", "The gradients are those of the magnetic state, whose order, uneven filling of the orbitals or slight distortion can give a site a gradient or an asymmetry that the structure's symmetry forbids. Where it makes a site's atoms differ, the largest is given. An NQR line leaves out the hyperfine field of that order, which would split it.", "The remaining notes are on the crystal's structure and ground state.", "A partly filled 5f shell has several states in r²SCAN, and a calculation can end in one that is up to 0.1 eV per atom above the lowest, with another gap and another ranking of the magnetic orders.", "The ground state's moments on neptunium and plutonium are the spins alone, without the orbital moments that spin–orbit coupling brings. The real moments on neptunium and plutonium, and their order, may be quite different, or they may vanish.", "r²SCAN puts the filled 5f levels of neptunium and plutonium too high and the empty ones too low, so the real gap may be much wider than r²SCAN's.", "r²SCAN+rVV10 can choose the wrong magnetic order, or give one to a crystal that really has none."], "structure": {"cell": {"a": 7.442, "b": 12.918, "c": 7.936, "beta": 108.19}, "sites": [["K", "2a", 0, 0, 0], ["K", "4g", 0, 0.3337, 0], ["Np", "4h", 0, 0.167, 0.5], ["Pu", "2d", 0, 0.5, 0.5], ["Se", "4i", 0.239, 0, 0.712], ["Se", "8j", 0.2367, 0.3332, 0.7116]], "relaxed_in": "r²SCAN+rVV10", "starting_structure": "a calculated one from the Alexandria database"}, "values": {"sites": {"K1": {"Vzz_1e21_V_per_m2": -1.1, "asymmetry": 0.05, "Vzz_axis": "at 49° to its shortest bond (to Se)", "isotope": "39K", "quadrupole_coupling_size_MHz": 1.61, "highest_NQR_line_MHz": 0.804}, "K2": {"Vzz_1e21_V_per_m2": -1.16, "asymmetry": 0.02, "Vzz_axis": "at 49° to its shortest bond (to Se)", "isotope": "39K", "quadrupole_coupling_size_MHz": 1.69, "highest_NQR_line_MHz": 0.847}, "Np": {"Vzz_1e21_V_per_m2": null}, "Pu": {"Vzz_1e21_V_per_m2": null}, "Se1": {"Vzz_1e21_V_per_m2": 0.78, "asymmetry": 0.66}, "Se2": {"Vzz_1e21_V_per_m2": 0.8, "asymmetry": 0.65}}}, "ground_state": {"method": "r²SCAN+rVV10", "program": "dft", "energy_above_hull_meV_per_atom": 0, "magnetic_order": "ferromagnetic"}, "notes_on_the_results": {"notes": ["In 10²¹ V/m², Vzz comes out as +9.22 (asymmetry 0.46) at Np and +11.7 (asymmetry 0.23) at Pu. That isn't given as a value, since the f shell may be partly filled, and this calculation can't be relied on for which of its orbitals are filled."]}, "run_times": {"this_property": ["r²SCAN+rVV10 single point with electric field gradients (12 atoms, 288 k-points, spin-polarised): 20 min on 16 vCPUs (AMD EPYC)."]}}